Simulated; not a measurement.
{"formula": "TbMn2", "space_group": "Fd-3m", "property": "magnetic ground state among collinear orders", "method": {"name": "r²SCAN", "program": "our DFT code", "known_error": "On metals of V to Ni other than oxides and halides in our tests, it told rightly whether a magnet has a net moment or is an antiferromagnet in 82 of 96, made strong magnets' net moments 14% too large on average, and gave moments to 13 of 22 that have no magnetic order. Its competing phases and elements may have used any of our builds. Put on one zero, their energies agreed within 0.13 meV per atom in nine of ten, but about one magnetic run in fifty ended in another state."}, "notes": ["The moments are spins alone, and a site's is that within a sphere whose radius is about 0.4 of its atom's shortest bond.", "Tb is calculated as trivalent, with its 4f electrons held in the core, so their moment and levels are left out. Its PAW file is pslibrary's, regenerated with an added f projector that was set by agreement with VASP.", "Plain r²SCAN's moments in the antiferromagnetic metals that we tested were about right where the measured ones are large, but 1 to 2 μB too high where those are about 2 μB or less. Plain r²SCAN also gives moments, small or large, to many metals that have no magnetic order.", "r²SCAN's large moments on Mn made several metals' volumes over 5% too large in our tests."], "caution": "Some of these results are doubtful; see the notes after them.", "structure": {"origin_choice": 2, "cell": {"a": 7.846}, "sites": [["Tb", "8a", 0.125, 0.125, 0.125], ["Mn", "16d", 0.5, 0.5, 0.5]], "relaxed_in": "r²SCAN", "starting_structure": "a measured one from the Crystallography Open Database"}, "values": {"magnetic_order_without_4f_moments": "antiferromagnetic", "kind_of_order_is_decided_in_this_method": true, "net_moment_without_4f_moments_μB_per_formula_unit": 0.0, "site_moments_without_4f_moments_μB": {"Mn": [3.89, -3.89]}, "list_of_orders": [{"order": "the ground state's order (spins opposed in 2/3 of the Mn–Mn pairs at 2.76 Å and 1/3 at 4.78 Å)", "energy_meV_per_magnetic_atom": -267}, {"order": "spins opposed in 2/3 of the Mn–Mn pairs at 2.76 Å and 2/3 at 4.78 Å", "energy_meV_per_magnetic_atom": -252}, {"order": "spins opposed in half of the Mn–Mn pairs at 2.76 Å and half at 4.78 Å", "energy_meV_per_magnetic_atom": -171}, {"order": "spins opposed in 1/3 of the Mn–Mn pairs at 2.76 Å and 2/3 at 4.78 Å", "energy_meV_per_magnetic_atom": -128}, {"order": "parallel spins on Mn with Tb opposed", "energy_meV_per_magnetic_atom": 0}]}, "measured": ["The measured magnetic order is antiferromagnetic, in a slight rhombohedral distortion of the cubic structure, at 2 K, by neutron diffraction, on a single crystal (quoted by Zou et al., Journal of Materials Chemistry C, 2015). The calculation holds the 4f electrons of Tb in the core, and so leaves out their moments.", "A real order can be non-collinear, or repeat over a longer distance than any of the few arrangements that are calculated."], "ground_state": {"method": "r²SCAN", "program": "our DFT code", "energy_above_hull_meV_per_atom": 0}, "notes_on_the_results": {"notes": ["By their coarse meshes of k-points, the list's energies can be several meV off.", "Its volume ends 9% larger than in the measured structure from which it began, which is beyond the usual error.", "Spins are opposed in 2/3 of the Mn–Mn pairs at 2.77 Å.", "This is the lowest state found from seven collinear starts. The list's distances and energies, per Mn, are from rougher runs with fewer k-points, on the structure relaxed from parallel spins. With the two compared states relaxed and with the full k-points, this state lies 285 meV per Mn below the state whose large Mn spins are parallel. The list leaves out further states, from −76 up.", "In its magnetic order, a distortion strains the crystal by up to 0.8% and shifts atoms by up to 0.07 Å, which is averaged out in the structure that is given."]}}